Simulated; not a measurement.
{"formula": "MoP2O7", "space_group": "C2/c", "property": "relaxed structure and formation energy", "method": {"name": "r²SCAN+U (U = 2.7 eV on Mo)", "program": "dft", "known_error": "On oxides and halides with a U in our tests, it missed measured formation enthalpies by 0.03 eV per atom and volumes by 1% on average. Its competing phases and elements may have used any of our builds. Put on one zero, their energies agreed within 0.13 meV per atom in nine of ten, but about one magnetic run in fifty ended in another state."}, "notes": ["A learned potential took the relaxation's first steps, and DFT finished it. No distortion of lower symmetry was looked for, except any that an order of spins or orbitals brings, so the crystal may be unstable against one.", "The hull is built from a list of measured and predicted phases of these elements, in the same method. Most of those were relaxed by a learned potential and then loosely by DFT, which in a few left the potential's cell as it was.", "The energies of the metals with a U, and of O₂, F₂ and Cl₂, each have a shift that is fitted to measured formation enthalpies.", "A label such as P1 counts that element's sites, in the structure's order.", "The formation energy is relative to Mo's fitted energy, black P (measured enthalpies usually start from red P or else from white P, which lies higher) and O₂'s fitted energy.", "The gap in r²SCAN+U may be too narrow, but a U on Mo or W can also open a gap in a crystal that is really a metal.", "r²SCAN+U can choose the wrong magnetic order, or give one to a crystal that really has none."], "caution": "Some of these results are doubtful; see the notes after them.", "structure": {"cell": {"a": 9.858, "b": 8.254, "c": 13.276, "beta": 111.44}, "sites": [["Mo", "8f", 0.1464, 0.2324, 0.1477], ["P", "8f", 0.1263, 0.0406, 0.9279], ["P", "8f", 0.1657, 0.4173, 0.3678], ["O", "8f", 0.0125, 0.0425, 0.1441], ["O", "8f", 0.0234, 0.3935, 0.3832], ["O", "8f", 0.0963, 0.1851, 0.9886], ["O", "8f", 0.178, 0.4189, 0.8213], ["O", "8f", 0.1994, 0.2765, 0.3042], ["O", "8f", 0.2074, 0.0943, 0.5154], ["O", "8f", 0.2241, 0.0877, 0.8674]], "relaxed_in": "r²SCAN+U (U = 2.7 eV on Mo)", "before_relaxation": {"source": "a calculated one from the Materials Project", "space_group": "C2/c", "cell": {"a": 10.001, "b": 8.358, "c": 13.54, "beta": 111.26}, "sites": [["Mo", "8f", 0.143, 0.2364, 0.1442], ["P", "8f", 0.1276, 0.0376, 0.9301], ["P", "8f", 0.1677, 0.4207, 0.3664], ["O", "8f", 0.0085, 0.0459, 0.1423], ["O", "8f", 0.0267, 0.3965, 0.3826], ["O", "8f", 0.0949, 0.1838, 0.9872], ["O", "8f", 0.1805, 0.4134, 0.824], ["O", "8f", 0.199, 0.2835, 0.3007], ["O", "8f", 0.2059, 0.0956, 0.5187], ["O", "8f", 0.2279, 0.0822, 0.8724]]}}, "values": {"formation_energy_eV_per_atom": -2.331, "energy_above_hull_meV_per_atom": 14, "band_gap_eV": 1.45, "gap_is_direct": true, "least_direct_gap_eV": 1.45, "density_g_per_cm3": 3.57, "volume_Å3_per_atom": 12.57, "magnetic_order": "ferromagnetic", "kind_of_order_is_decided_in_this_method": false, "net_moment_μB_per_formula_unit": 2.0, "dimensions_of_bonding": 3, "is_polar": false, "nearest_neighbours_Å": {"P–O": 1.5, "Mo–O": 1.98}, "neighbours": {"Mo": "6 O at 1.98 to 2.06 Å [MoO₆ octahedron, angles 85 to 95°]", "P1 and P2": "4 O at 1.50 to 1.60 Å", "O1, O2, O3, O4, O5 and O7": "1 P at 1.50 to 1.54 Å and 1 Mo at 1.98 to 2.06 Å (P–O–Mo 131 to 142°)", "O6": "2 P at 1.60 Å (132° apart)"}, "lowest_mixture_of_other_formulas": [{"formula": "Mo2O(PO4)(P2O7)", "space_group": "P2_1/c", "share_of_atoms": 0.567, "formation_energy_eV_per_atom": -2.306, "structure_is_from": "the Materials Project"}, {"formula": "MoP3O9", "space_group": "Cc", "share_of_atoms": 0.433, "formation_energy_eV_per_atom": -2.367, "structure_is_from": "the Materials Project"}], "energy_above_that_mixture_meV_per_atom": 1}, "measured": ["Measured on MoP2O7 (Pa-3): volume 12.53 Å³/atom (diffraction)."], "notes_on_the_results": {"notes": ["Through its 6 O, Mo shares corners with 6 P. Through its 4 O, each P shares corners with 3 Mo and 1 P (P–O–P 132°).", "The crystal lies 14 meV per atom above another structure of this formula, one from the Materials Project in space group P2_1. That structure has a formation energy of −2.345 eV per atom and 13.8 Å³ per atom, and is listed with 20 atoms in its primitive cell. On its own mesh of k-points, that structure's gap is 1.7 eV in r²SCAN+U (a full calculation may find another magnetic order, and a gap that differs by about 1 eV).", "Another structure of this formula, one from the Materials Project in space group Pa-3, lies 28 meV per atom above the crystal.", "The magnetic order is undecided, since the lowest states are too close to rank with confidence.", "The gap depends on the order: in r²SCAN+U and on the same k-points, another state, with opposed spins and no net moment, has a gap that is 0.15 eV wider.", "Occupations of the d shells' natural orbitals, out of 1 for each spin, with U = 2.7 eV on Mo: Mo, majority 0.98, 0.97, 0.34, 0.31, 0.27 and minority 0.30, 0.29, 0.19, 0.13 × 2.", "The electrons with a U may settle in several states, and this is the lowest that a search found in this cell.", "The band gap is direct, at a point near k = (0, 0.59, 0). Both edges of the gap belong to the majority spin. Here k is in the reciprocal axes of the conventional cell."]}, "run_times": {"relaxation_and_ground_state": ["The learned potential PET-MAD, first guess at the structure, which DFT may not use (40 atoms): 25 s on 4 vCPUs (Intel Xeon).", "r²SCAN+U single point, 19 runs (spin-polarised): from 4 s (40 atoms, 15 k-points, light settings) to 3.3 min (40 atoms, 72 k-points) on 16 vCPUs, summing to 11 min.", "r²SCAN+U single point (40 atoms, 15 k-points, light settings): 27 s on 4 vCPUs (Intel Xeon).", "r²SCAN+U search for the lowest filling of the orbitals, 2 runs (40 atoms, 9 k-points, spin-polarised, light settings): 37 s to 9.8 min each on 4 vCPUs (Intel Xeon).", "r²SCAN+U relaxation (40 atoms, 24 k-points, spin-polarised, 8 steps): 21 s on 16 vCPUs (AMD EPYC).", "r²SCAN+U single point with band energies, 3 runs (40 atoms, 72 k-points, spin-polarised): from 56 s (bands at 15 k-points) to 60 s (bands at 52 k-points) on 16 vCPUs (Intel Xeon), summing to 2.9 min.", "Together these used 4.5 vCPU-hours."]}}